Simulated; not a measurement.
{"formula": "Ba8Ni6N7", "space_group": "C2/c", "property": "surface energy and band edges", "of": {"face": "(1 1 -1)", "termination": "half a plane of Ba, with BaNi at 0.17 Å and N at 0.98 Å beneath it as cut"}, "method": {"name": "r²SCAN on a slab, with HSE06 for the band edges that are marked so", "program": "dft", "known_error": "Magnets with a gap are untested, and on ten faces of other crystals ionisation energies were on average 0.8 eV too low in r²SCAN and 0.4 eV off in HSE06, and up to 1.7 and 1.1 too low."}, "notes": ["The slab was started in the crystal's magnetic order, and no other was tried at the face.", "The band edges given are the crystal's own.", "The surface stress is rough: in our test on one face of a metal, it went from 0.8 to 1.9 N/m with the mesh and the thickness.", "The moments are sizes, for each element's outermost atoms, however deep those lie. Each is within a sphere whose radius is about 0.4 of its atom's shortest bond, so a change in that bond at the face changes the value by that alone.", "The cut leaves half of one plane on each side, and a face that ends in a whole plane can have very different values.", "The cut breaks 8.3 Ba–N (2.69 to 3.12 Å) and 1.7 Ni–N (1.76 to 1.77 Å) bonds per nm², for the two new faces together.", "The slab's atoms weren't shaken in DFT, so any distortion that orders the orbitals at the face may have been missed. In our tests with a U on six faces whose ions have a choice of orbitals, shaking lowered two surface energies, by 12 and 23%.", "The slab is bare and stoichiometric. A learned potential (PET-OMat) chose its cut and starting positions, from which r²SCAN relaxed it, with its middle held. A reconstruction may have been missed.", "The remaining notes are on the crystal's structure and ground state.", "r²SCAN can choose the wrong magnetic order, or give one to a crystal that really has none."], "caution": "Some of these results are doubtful; see the notes after them.", "structure": {"cell": {"a": 9.517, "b": 16.61, "c": 12.004, "beta": 107.03}, "sites": [["Ba", "4e", 0, 0.2473, 0.25], ["Ba", "4e", 0, 0.9177, 0.25], ["Ba", "8f", 0.0651, 0.298, 0.6033], ["Ba", "8f", 0.0855, 0.4678, 0.1429], ["Ba", "8f", 0.207, 0.0896, 0.1001], ["Ni", "8f", 0.1391, 0.0793, 0.3858], ["Ni", "8f", 0.2475, 0.119, 0.6013], ["Ni", "8f", 0.2479, 0.2085, 0.8669], ["N", "4c", 0.25, 0.25, 0], ["N", "4e", 0, 0.0851, 0.25], ["N", "4e", 0, 0.5922, 0.25], ["N", "8f", 0.1946, 0.4418, 0.5001], ["N", "8f", 0.238, 0.1691, 0.7286]], "relaxed_in": "r²SCAN", "starting_structure": "a calculated one from the Materials Project", "slab": {"atoms": 126, "thickness_A": 22.6, "surface_cell": {"a": 9.57, "b": 12.95, "gamma": 103.3}}}, "values": {"surface_energy_J_per_m2": 0.73, "ionisation_energy_eV": 2.25, "electron_affinity_eV": 2.11, "ionisation_energy_hse06_eV": 2.83, "electron_affinity_hse06_eV": 2.04, "work_function_eV": 2.19, "gap_at_face_eV": 0.0, "tensile_surface_stress_averaged_over_directions_N_per_m": 0.5, "outer_atoms_move_out_from_slab_middle_A": {"Ba": 0.17}, "moment_within_spheres_of_topmost_atoms_μB": {"Ni": 0.14}, "their_moment_within_spheres_in_the_crystal_μB": {"Ni": 0.46}}, "ground_state": {"method": "r²SCAN", "program": "dft", "energy_above_hull_meV_per_atom": 4, "magnetic_order": "ferrimagnetic"}, "notes_on_the_results": {"notes": ["The slab has no gap. That may be because its faces have states of their own, but also because its d or f electrons have filled other orbitals than in the crystal, so all its values are doubtful.", "HSE06 was run on a mesh that is coarse for a slab with no gap, so its band edges are less sure.", "Another cut of this face gives 0.78 J/m².", "The remaining notes are on the crystal's structure and ground state.", "In its magnetic order, a distortion shifts atoms by up to 0.02 Å, which is averaged out in the structure that is given.", "Calculated moments can open a gap as narrow as this crystal's in one that is really a metal, as r²SCAN's do in TaSe₂, though a real gap may also be wider."]}, "run_times": {"this_property": ["The learned potential PET-OMat, first guess at the structure, which DFT may not use (42 atoms): 14 s on 4 vCPUs (AMD EPYC).", "The learned potential PET-OMat, screening and relaxations of candidate slabs, 4 runs: from 1.8 min (at most 96 atoms, 1 face) to 11 min (at most 188 atoms, 7 faces) on 16 vCPUs, summing to 23 min.", "r²SCAN relaxation in a fixed cell, 10 runs (spin-polarised, cell with vacuum): from 6.6 min (84 atoms, 6 k-points, 5 steps) to 44 min (84 atoms, 6 k-points, 16 steps) on 16 vCPUs, summing to 2.8 h.", "r²SCAN relaxation in a fixed cell, 4 runs (126 atoms, 12 k-points, spin-polarised, cell with vacuum): from 5.6 min (4 steps) to 30 min (7 steps) on 32 vCPUs, summing to 84 min.", "r²SCAN single point, 18 runs (spin-polarised): from 2.6 min (42 atoms, 45 k-points) to 35 min (126 atoms, 9 k-points, cell with vacuum) on 16 vCPUs, summing to 3.4 h.", "r²SCAN single point, 5 runs (126 atoms, 30 k-points, spin-polarised, cell with vacuum): 24 to 47 min each on 32 vCPUs (Intel Xeon), summing to 3.1 h.", "r²SCAN single point with band energies (126 atoms, 30 k-points, bands at 14 k-points, spin-polarised, cell with vacuum): 26 min on 32 vCPUs (Intel Xeon).", "r²SCAN single point with band energies, 3 runs (spin-polarised): from 54 s (42 atoms, 12 k-points, bands at 1 k-point) to 29 min (126 atoms, 9 k-points, bands at 14 k-points, cell with vacuum) on 16 vCPUs, summing to 32 min.", "HSE06 single point with band energies, 2 runs (42 atoms, 8 k-points, bands at 6 k-points, spin-polarised): 4.5 to 6.3 min each on 32 vCPUs (Intel Xeon).", "PBEsol+U single point, 4 runs (42 atoms, 3 k-points, spin-polarised): 34 to 53 s each on 4 vCPUs (AMD EPYC), summing to 3.0 min.", "PBEsol+U search for the lowest filling of the orbitals (42 atoms, 3 k-points, spin-polarised, light settings): 3.9 min on 4 vCPUs (AMD EPYC).", "HSE06 single point with band energies (42 atoms, 8 k-points, bands at 5 k-points, spin-polarised): 6.3 min on 32 vCPUs (AMD EPYC).", "HSE06 single point, 4 runs (84 atoms, spin-polarised, cell with vacuum): from 32 min to 1.7 h (both of those: 6 k-points) on 32 vCPUs (Intel Xeon), summing to 3.5 h.", "HSE06 single point, with its SCF unconverged (84 atoms, 6 k-points, spin-polarised, cell with vacuum): 52 min on 32 vCPUs (Intel Xeon).", "HSE06 single point, out of memory (84 atoms, 6 k-points, spin-polarised, cell with vacuum): 86 s on 16 vCPUs (AMD EPYC).", "Together these used 421 vCPU-hours.", "These runs were for 5 cuts of its faces together."]}}